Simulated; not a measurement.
{"formula": "Zr2CuAs4", "space_group": "P-4m2", "property": "electric field gradients and quadrupole couplings", "method": {"name": "r²SCAN", "program": "dft", "known_error": "In our tests on 74 crystals, 83 quadrupole couplings of various elements lay typically 10% from the measured ones, and within 25% four times in five, though small ones can be far off."}, "notes": ["The gradients are for atoms at rest. Vzz is the tensor's principal value of largest size. A coupling is the size of eQVzz/h, for the isotope's tabulated quadrupole moment Q (Stone, IAEA, INDC(NDS)-0833, 2021). A site's number counts its element's sites in the structure's order."], "caution": "Some of these results are doubtful; see the notes after them.", "values": {"sites": {"Zr": {"Vzz_1e21_V_per_m2": 2.2, "asymmetry": 0.71, "isotope": "91Zr", "quadrupole_coupling_size_MHz": 9.36, "highest_NQR_line_MHz": 2.6}, "Cu": {"Vzz_1e21_V_per_m2": 0.89, "asymmetry": 0.0, "Vzz_axis": "along c", "isotope": "63Cu", "quadrupole_coupling_size_MHz": 4.74, "highest_NQR_line_MHz": 2.37}, "As1": {"Vzz_1e21_V_per_m2": -20.1, "asymmetry": 0.0, "isotope": "75As", "quadrupole_coupling_size_MHz": 151, "highest_NQR_line_MHz": 75.5}, "As2": {"Vzz_1e21_V_per_m2": -18.8, "asymmetry": 0.0, "isotope": "75As", "quadrupole_coupling_size_MHz": 142, "highest_NQR_line_MHz": 70.8}, "As3": {"Vzz_1e21_V_per_m2": -2.5, "asymmetry": 0.45, "isotope": "75As", "quadrupole_coupling_size_MHz": 18.8, "highest_NQR_line_MHz": 9.71}}}, "structure": {"cell": {"a": 3.758, "c": 9.193}, "sites": [["Zr", "2g", 0, 0.5, 0.2673], ["Cu", "1a", 0, 0, 0], ["As", "1c", 0.5, 0.5, 0.5], ["As", "1d", 0, 0, 0.5], ["As", "2g", 0, 0.5, 0.8388]], "relaxed_in": "r²SCAN", "starting_structure": "a calculated one from the Alexandria database"}, "ground_state": {"method": "r²SCAN", "program": "dft", "energy_above_hull_meV_per_atom": 23, "magnetic_order": "none"}, "notes_on_the_results": {"notes": ["By Löwdin's projections, Cu's d orbitals hold 9.70 electrons, and dxy + dx²−y² − (dxz + dyz)/2 − dz² is +0.03, with z along the axis of Vzz. These counts move charge from anions to cations, so they compare only between sites with like neighbours, and to about 0.03 electron. A positive imbalance makes Vzz more positive, but uneven p orbitals, which aren't counted, often outweigh it.", "At Zr, As1, As2 and As3, a coarser mesh of k-points may change the gradient by up to a quarter, or by 0.04 × 10²¹ V/m² where it is small."]}, "run_times": {"this_property": ["r²SCAN single point with electric field gradients (7 atoms, 2,904 k-points): 23 s on 16 vCPUs (AMD EPYC).", "r²SCAN single point with electric field gradients (7 atoms, 1,440 k-points): 43 s on 4 vCPUs (AMD EPYC).", "r²SCAN single point (7 atoms, 726 k-points): 31 s on 4 vCPUs (AMD EPYC).", "Together these used 11 vCPU-minutes."]}}